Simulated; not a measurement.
{"formula": "Cs4TeO5", "space_group": "I4", "property": "band gap", "method": {"name": "HSE06, without phonons or spin–orbit coupling, but for the values that name the coupling", "program": "dft", "known_error": "In our tests on 150 semiconductors to which it gave 1 to 4 eV, HSE06 missed the measured gap by 0.3 eV on average, and was up to about 1 eV too narrow in ionic ones."}, "notes": ["The change that spin–orbit coupling makes to the gap is from HSE06 made self-consistent with it."], "structure": {"cell": {"a": 8.844, "c": 6.099}, "sites": [["Cs", "8c", 0.0978, 0.2992, 0], ["Te", "2a", 0, 0, 0.4675], ["O", "2a", 0, 0, 0.1624], ["O", "8c", 0.0703, 0.2012, 0.5273]], "relaxed_in": "r²SCAN", "starting_structure": "a calculated one from the Open Quantum Materials Database"}, "values": {"band_gap_eV": 3.48, "gap_type": "direct", "valence_top_at": "Γ", "conduction_bottom_at": "Γ", "least_direct_gap_eV": 3.48, "band_gap_with_spin_orbit_eV": 3.48, "least_direct_gap_with_spin_orbit_eV": 3.48}, "ground_state": {"method": "r²SCAN", "program": "dft", "energy_above_hull_meV_per_atom": 0, "band_gap_eV": 2.44, "band_gap_with_spin_orbit_eV": 2.44, "magnetic_order": "none"}, "notes_on_the_results": {"notes": ["The remaining notes are on the crystal's structure and ground state.", "An estimate puts this formula's other structure higher. It rests on a stored DFT result in the DFT code's r²SCAN+rVV10, shifted by a fit to the scale of the DFT code's r²SCAN. Only the shift depends on a structure that a learned potential relaxed."]}, "run_times": {"this_property": ["HSE06 single point with band energies (10 atoms, 45 k-points, bands at 4 k-points): 16 s on 16 vCPUs (Intel Xeon 6975P-C).", "HSE06 single point (10 atoms, 3×3×3 k-mesh): 12 s on 16 vCPUs (Intel Xeon).", "HSE06+SOC single point (10 atoms, 3×3×3 k-mesh): 1.7 min on 16 vCPUs (Intel Xeon).", "Together these used 35 vCPU-minutes."]}}